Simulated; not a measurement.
{"reaction": "WF5(OiPr) → WF5 + OiPr", "what": "Loss of OiPr from pentafluoro(isopropoxo)tungsten as a radical, in the gas", "ligands": {"OiPr": "isopropoxo"}, "about": "Each species is calculated as one uncharged molecule in vacuum, in its lowest form found, whatever its form in a real solid, liquid or vapour. Molecules are chosen to fill series, and some have never been made.", "series": ["Loss of X from WF5X as a radical, in the gas", "Loss of OiPr from W(OiPr)Z5 as a radical, in the gas"], "method": {"program": "The DFT code, in Gaussian basis sets, with all electrons and scalar relativity (X2C).", "structures": "Shapes, conformers and spins were searched with the learned potential OrbMol-v2. The lowest few of each spin were then relaxed in PBE0-D3(BJ), which also gave the harmonic vibrations. That used x2c-TZVPPall on C and H, and the energies' basis on other atoms.", "energies": "Single points on those structures, each with a search for lower electronic states, in x2c-TZVPPall (quadruple zeta from K on) with added diffuse functions, and with no counterpoise correction. Open shells are unrestricted, and so is a singlet where that lowers it. Each species has the spin that is lowest in ωB97M-V, which is the main method. ωB97M(2) is a double hybrid. Its second-order term can fail badly for a partly filled d shell, above all in the first row.", "CCSD(T)": "On restricted Hartree–Fock orbitals, in x2c-TZVPPall, plus MP2's change on going to x2c-QZVPPall with added diffuse functions. Hf to Hg instead have cc-pwCVTZ-PP and cc-pwCVQZ-PP, with core potentials. The valence is correlated, with any shells just under it, and the rest is frozen. It isn't extrapolated to a complete basis.", "thermal_terms": "An ideal gas at 1 bar, of rigid rotors with PBE0-D3(BJ)'s unscaled harmonic vibrations. The entropy of modes under about 100 cm⁻¹ is damped by Grimme's formula. Only one conformer counts, so entropies and free energies of floppy molecules are rough. All the methods share these terms, and the spin–orbit shift.", "charges_and_bond_orders": "Intrinsic charges and spin populations come from the DFT code's own form of intrinsic atomic orbitals, and bond orders are Wiberg–Mayer indices in similar orbitals.", "spin_orbit_coupling": "Its shift is that of self-consistent two-component PBE0, in a triple-zeta basis with spin–orbit core potentials on heavy atoms. A light degenerate radical has its first-order lowering instead, and a free F, Cl or Br atom has its hydride's shift plus that lowering (an atom's from the DFT code's built-in PBE atom)."}, "check_against_measurements": "This reaction counts as unchecked, as the check had too few cases like it. On 30 measured transition metals' bond enthalpies (nearly all to F, Cl or methyl, and none of them to Zr or Hf), ωB97M-V is off by a mean of 18 kJ/mol (4.8%), and passes the marks that were set beforehand.", "check_of_the_search": "Of 139 random reactions that were searched again, with 2.5 times the effort and other random starts, 0 of 263 species and 2 of 32 saddles came out over 4 kJ/mol lower. The largest fall in a barrier was 41 kJ/mol (13%). The reaction enthalpies moved by a mean of 0.1 kJ/mol (0.04%). That leaves out 1 whose repeat hadn't ended.", "doubts": ["Some of these results are doubtful; see the notes after them."], "products_less_reactants": {"enthalpy_at_298_K_kJ_per_mol": {"ωB97M-V": 373.4, "PBE0-D3(BJ)": 379.8, "r²SCAN-D4": 405.8, "ωB97M(2)": 399.7, "CCSD(T)": 405.3}, "agreement": "The 5 values agree on its sign. They span 32 kJ/mol, or 9% of ωB97M-V's.", "its_parts_kJ_per_mol": {"ωB97M-V electronic energy": 393.9, "spin–orbit shift": -8.1, "PBE0-D3(BJ) zero-point energy": -14.6, "heating to 298 K": 2.1}, "PBE0-D3(BJ)_entropy_at_298_K_J_per_mol_K": 197, "ωB97M-V_Gibbs_energy_at_1_bar_kJ_per_mol": {"298 K": 315, "500 K": 274, "700 K": 233}, "D3(BJ)_dispersion's_part_of_PBE0's_value_kJ_per_mol": 12.4}, "the_broken_bond_in_PBE0-D3(BJ)": {"ligand": "OiPr", "distances_Å": {"W–O": 1.802}, "bond_order": 1.16, "relaxed_force_constant_N_per_m": 494, "ligand's_intrinsic_charge_e": -0.12, "ligand's_Bader_charge_e": -0.36, "electronic_energy_to_part_the_unrelaxed_fragments_kJ_per_mol": 511, "their_relaxation_afterwards_kJ_per_mol": {"the rest": -103, "the ligand": -8}}, "ceilings_on_the_rate": {"method": "A rough ceiling, as no path was searched: the equilibrium constant, times the rate at which the two products would rejoin if every collision of hard spheres 5 Å across did so, and at most kT/h. A barrier to rejoining, a change of spin or the need to line up makes the real rate lower, perhaps by powers of ten. It's the forward rate alone, in the high-pressure limit, so a small molecule at a reactor's pressure can be far slower, and a surface far faster. The rates aren't checked against measurements, and an error of 10 kJ/mol changes one 8-fold at 300 °C. The methods share their entropies, whose error can be tenfold too, and isn't in the spread.", "200 °C": {"log10_of_the_rate_per_s": {"ωB97M-V": -21.1, "PBE0-D3(BJ)": -21.8, "r²SCAN-D4": -24.6, "ωB97M(2)": -24.0, "CCSD(T)": -24.6}, "spread_across_methods_in_powers_of_ten": 3.6, "in_ωB97M-V": {"set_by": "the products' parting", "ΔH_kJ_per_mol": 372, "log10_of_the_prefactor_of_exp(−ΔH/RT)_per_s": 20.0}}, "300 °C": {"log10_of_the_rate_per_s": {"ωB97M-V": -13.9, "PBE0-D3(BJ)": -14.5, "r²SCAN-D4": -16.8, "ωB97M(2)": -16.3, "CCSD(T)": -16.8}, "spread_across_methods_in_powers_of_ten": 3.0, "in_ωB97M-V": {"set_by": "the products' parting", "ΔH_kJ_per_mol": 371, "log10_of_the_prefactor_of_exp(−ΔH/RT)_per_s": 19.9}}, "400 °C": {"log10_of_the_rate_per_s": {"ωB97M-V": -8.8, "PBE0-D3(BJ)": -9.3, "r²SCAN-D4": -11.3, "ωB97M(2)": -10.9, "CCSD(T)": -11.3}, "spread_across_methods_in_powers_of_ten": 2.5, "in_ωB97M-V": {"set_by": "the products' parting", "ΔH_kJ_per_mol": 370, "log10_of_the_prefactor_of_exp(−ΔH/RT)_per_s": 19.9}}}, "species": [{"species": "WF5(OiPr)", "name": "pentafluoro(isopropoxo)tungsten", "formula": "C3H7F5OW", "spin": "singlet", "starts_relaxed": {"by the learned potential": 32, "by DFT, until clearly higher": 3}, "in_PBE0-D3(BJ)": {"bonds_to_the_centre": [{"ligand": "F", "count": 4, "distances_Å": {"W–F": 1.844}, "bond_order": 0.78, "relaxed_force_constant_N_per_m": 465, "ligand's_intrinsic_charge_e": -0.44}, {"ligand": "F", "count": 1, "distances_Å": {"W–F": 1.857}, "bond_order": 0.76, "relaxed_force_constant_N_per_m": 419, "ligand's_intrinsic_charge_e": -0.46}, {"ligand": "OiPr", "count": 1, "distances_Å": {"W–O": 1.802}, "bond_order": 1.16, "relaxed_force_constant_N_per_m": 494, "ligand's_intrinsic_charge_e": -0.12}], "angles_degrees": {"F–W–F": [86, 87, 88, 89, 91, 174, 177], "F–W–O": [88, 92, 93, 95, 174]}, "centre's_charge_e": {"intrinsic": 2.38, "Bader": 3.49}, "dipole_moment_D": 5.51, "highest_filled_level_eV": -9.95, "orbital_gap_eV": 6.47, "zero_point_energy_kJ_per_mol": 290.4, "entropy_at_298_K_J_per_mol_K": 477, "strongest_harmonic_infrared_bands_[cm⁻¹,km/mol]": [[663, 144], [684, 498], [731, 167], [1073, 200], [1153, 292]], "atoms_Å": "W 0.000 0.000 0.000; F 0.817 -0.296 -1.627; F 1.509 0.917 0.553; F -0.663 1.629 -0.575; F -0.860 0.374 1.602; F -1.535 -0.779 -0.675; C 2.249 -2.487 2.143; C 0.780 -2.482 1.787; C 0.255 -3.823 1.330; O 0.575 -1.538 0.742; H 2.585 -1.489 2.426; H 2.416 -3.160 2.985; H 2.846 -2.834 1.299; H 0.187 -2.109 2.629; H -0.796 -3.755 1.051; H 0.352 -4.546 2.141; H 0.825 -4.184 0.473"}}, {"species": "WF5", "name": "tungsten pentafluoride", "formula": "F5W", "spin": "doublet", "⟨S²⟩_in_ωB97M-V": 0.752, "starts_relaxed": {"by the learned potential": 16, "by DFT, until clearly higher": 5}, "in_PBE0-D3(BJ)": {"bonds_to_the_centre": [{"ligand": "F", "count": 2, "distances_Å": {"W–F": 1.826}, "bond_order": 0.88, "relaxed_force_constant_N_per_m": 272, "ligand's_intrinsic_charge_e": -0.42}, {"ligand": "F", "count": 2, "distances_Å": {"W–F": 1.882}, "bond_order": 0.73, "relaxed_force_constant_N_per_m": 450, "ligand's_intrinsic_charge_e": -0.5}, {"ligand": "F", "count": 1, "distances_Å": {"W–F": 1.805}, "bond_order": 0.89, "relaxed_force_constant_N_per_m": 545, "ligand's_intrinsic_charge_e": -0.4}], "angles_degrees": {"F–W–F": [90, 109, 125, 126, 179]}, "centre's_charge_e": {"intrinsic": 2.25, "Bader": 3.08}, "centre's_intrinsic_spin_population": 0.84, "dipole_moment_D": 0.73, "highest_filled_level_eV": -6.92, "orbital_gap_eV": 3.11, "zero_point_energy_kJ_per_mol": 27.9, "entropy_at_298_K_J_per_mol_K": 373, "strongest_harmonic_infrared_bands_[cm⁻¹,km/mol]": [[194, 22], [647, 177], [663, 285], [748, 157], [760, 21]], "atoms_Å": "W 0.000 0.000 0.000; F -0.777 -0.632 -1.526; F -0.736 -1.440 0.963; F 1.660 -0.736 0.181; F 0.746 1.425 -0.978; F -0.762 1.170 1.144"}}, {"species": "OiPr", "name": "isopropoxyl radical", "formula": "C3H7O", "smiles": "CC(C)[O]", "spin": "doublet", "⟨S²⟩_in_ωB97M-V": 0.754}], "notes_on_the_results": {"doubts": ["ωB97M-V's reaction energy is 32 kJ/mol below CCSD(T)'s 426 (both electronic), so the main value is unsure."]}, "run_times": ["search over shapes, conformers and spins, with the learned potential OrbMol-v2, 3 runs (6 to 17 atoms): 14 to 108 s each on 4 vCPUs (AMD EPYC).", "PBE0-D3(BJ) relaxations and vibrations, in the DFT code (17 atoms): 814 s on 8 vCPUs (AMD EPYC).", "single points in four functionals, with PBE0's charges and bond orders, in the DFT code (17 atoms): 169 s on 8 vCPUs (AMD EPYC).", "PBE0-D3(BJ) relaxations and vibrations, in the DFT code, 2 runs (6 to 11 atoms): 35 to 1,628 s each on 4 vCPUs (AMD EPYC).", "single points in four functionals, with PBE0's charges and bond orders, in the DFT code, 2 runs (6 to 11 atoms): 49 to 118 s each on 4 vCPUs (AMD EPYC).", "PBE0 single points without and with spin–orbit coupling, in the DFT code (17 atoms): 21 s on 8 vCPUs (AMD EPYC).", "CCSD(T) in a triple-zeta basis, and MP2 in a quadruple-zeta one, in the DFT code (17 atoms): 23 s on one H200.", "PBE0 single points without and with spin–orbit coupling, in the DFT code, 2 runs (6 to 11 atoms): 33 to 35 s each on 4 vCPUs (AMD EPYC).", "CCSD(T) in a triple-zeta basis, and MP2 in a quadruple-zeta one, in the DFT code (6 atoms): 285 s on 16 vCPUs (AMD EPYC).", "CCSD(T) in a triple-zeta basis, and MP2 in a quadruple-zeta one, in the DFT code (11 atoms): 95 s on 8 vCPUs (AMD EPYC).", "PBE0-D3(BJ) single points of the two unrelaxed fragments, in the DFT code (6 atoms): 27 s on 8 vCPUs (AMD EPYC)."]}